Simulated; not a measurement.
{"formula": "Fe4RhPt", "space_group": "Cmmm", "property": "magnetic ground state among collinear orders", "method": {"name": "r²SCAN", "program": "dft", "known_error": "On metals of V to Ni other than oxides and halides in our tests, it told rightly whether a magnet has a net moment or is an antiferromagnet in 82 of 96, made strong magnets' net moments 14% too large on average, and gave moments to 13 of 22 that have no magnetic order. Its competing phases and elements may have used any of our builds. Put on one zero, their energies agreed within 0.13 meV per atom in nine of ten, but about one magnetic run in fifty ended in another state."}, "notes": ["The moments are spins alone, and a site's is that within a sphere whose radius is about 0.4 of its atom's shortest bond.", "A label such as Fe1 counts that element's sites, in the structure's order.", "The values with spin–orbit coupling rest on a further run, with no atom moved and the spins started along c. All the others leave it out.", "Moments that are too large can reverse the polarisation's sign, as they do in iron.", "r²SCAN puts the magnetic metals Cr, Fe and Co too low in energy beside many of their compounds, so one that has been made can seem unstable, most of all where that element is among its competing phases.", "In our tests r²SCAN made most magnetic metals' net moments too large, a few by over half. A weak moment can be several times too large, and even a large one may not be real.", "The magnetic orders were compared without spin–orbit coupling, which is strong on Rh, and can change which is lowest."], "caution": "Some of these results are doubtful; see the notes after them.", "structure": {"cell": {"a": 4.12, "b": 9.213, "c": 4.12}, "sites": [["Fe", "4i", 0, 0.3265, 0], ["Fe", "4j", 0, 0.1737, 0.5], ["Rh", "2a", 0, 0, 0], ["Pt", "2c", 0.5, 0, 0.5]], "relaxed_in": "r²SCAN", "starting_structure": "a calculated one from the Alexandria database"}, "values": {"magnetic_order": "ferromagnetic", "kind_of_order_is_decided_in_this_method": true, "net_moment_μB_per_formula_unit": 13.55, "magnetisation_T": 2.02, "site_moments_μB": {"Fe1": 3.12, "Fe2": 3.09, "Rh": 1.03, "Pt": 0.56}, "spin_polarisation_at_fermi_level_percent": -68, "with_spin_orbit": {"sizes_of_spin_moments_μB": {"Fe": 3.11, "Rh": 1.04, "Pt": 0.56}, "net_spin_moment_μB_per_formula_unit": 13.61}, "without_it_on_the_same_k_points": {"sizes_of_spin_moments_μB": {"Fe": 3.12, "Rh": 1.05, "Pt": 0.57}, "net_spin_moment_μB_per_formula_unit": 13.64}, "list_of_orders": [{"order": "parallel spins", "energy_meV_per_magnetic_atom": 0}, {"order": "spins opposed in none of the Fe2–Fe2 pairs at 2.49 Å, none of the Fe1–Fe2 pairs at 2.50 Å and all of the Fe1–Fe1 pairs at 3.20 Å", "energy_meV_per_magnetic_atom": 90}, {"order": "spins opposed in none of the Fe2–Fe2 pairs at 2.49 Å, half of the Fe1–Fe2 pairs at 2.50 Å and none of the Fe1–Fe1 pairs at 3.20 Å", "energy_meV_per_magnetic_atom": 211}, {"order": "spins opposed in all of the Fe2–Fe2 pairs at 2.49 Å, half of the Fe1–Fe2 pairs at 2.50 Å and none of the Fe1–Fe1 pairs at 3.20 Å", "energy_meV_per_magnetic_atom": 274}]}, "ground_state": {"method": "r²SCAN", "program": "dft", "energy_above_hull_meV_per_atom": 15}, "notes_on_the_results": {"notes": ["By their coarse meshes of k-points, the list's energies can be several meV off.", "The polarisation is averaged over about 0.1 eV, and is negative since it favours the minority spin.", "This is the lowest state found from 27 collinear starts. The list's distances and energies, per Fe, are from rougher runs with fewer k-points, on the structure relaxed from parallel spins. With the two compared states relaxed and with the full k-points, the best other state lies 81 meV per Fe higher. The list leaves out further states, from +219 up."]}}